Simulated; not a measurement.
{"formula": "BaTiSi3O9", "space_group": "P-6c2", "property": "the elastic constants, and the bulk, shear and Young's moduli", "method": {"name": "small strains, starting from the crystal as relaxed in r²SCAN+D3", "program": "our DFT code", "run_in": "r²SCAN+D3", "as_run": ["Our DFT code strained the relaxed crystal, in r²SCAN+D3."], "in_general": "The cell is strained slightly along each independent direction, its atoms are relaxed, and the elastic constants are read from the stresses, in the ground state's own method and magnetic order. The moduli are Hill's means for a dense polycrystal at 0 K. They say how a perfect crystal gives at first, and nothing of when it yields or breaks. Our DFT code, VASP or ABINIT gives the forces and stresses, and our own scripts fit the constants to them. Outside our DFT code they also relax the atoms, and they correct VASP's stress for its cutoff."}, "notes": ["Our DFT code strained the relaxed crystal, in r²SCAN+D3."], "structure": {"cell": {"a": 6.632, "c": 9.775}, "sites": [["Ba", "2a", 0, 0, 0], ["Ti", "2c", "1/3", "2/3", 0], ["Si", "6k", 0.4473, 0.0442, 0.25], ["O", "6k", 0.4116, 0.2725, 0.25], ["O", "12l", 0.0969, 0.4202, 0.1129]], "relaxed_in": "r²SCAN+D3", "starting_structure": "a measured one from the Crystallography Open Database"}, "values": {"bulk_modulus_in_GPa": 123, "shear_modulus_in_GPa": 62, "Young's_modulus_in_GPa": 159}, "notes_on_the_results": {"notes": ["Elastic constants in GPa (atoms relaxed under strains of about 1%, x along a and y in the plane of a and b): C₁₁ = 199, C₁₂ = 71.1, C₁₃ = 86.3, C₃₃ = 226, C₄₄ = 59.3.", "A polycrystal, by Hill's mean: bulk modulus 123 GPa, shear modulus 61.8 GPa, Young's modulus 159 GPa, Poisson's ratio 0.28."]}, "run_times": {"this_calculation": ["Our DFT code, r²SCAN+D3 relaxation in a fixed cell for the elastic constants, 5 runs (28 atoms, 75 k-points): from 13 s (4 steps) to 88 s (6 steps) on 16 vCPUs, summing to 3.2 min."]}}